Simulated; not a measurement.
{"series": "Wet etching of Si(OH)₃–CH₂SiH₃, with 2 further water molecules", "what_changes": "the etchant", "about": "These values are gathered from the members' own records, and the series may have further members that aren't given here. A pair of members is compared in the methods that have both. The methods disagree on it if two put it in opposite orders, each by more than any stated margin, and it's otherwise too close to tell if one is within that margin. Signs are counted likewise. A percentage is null where the mean size is within the margin. Agreement between methods doesn't show that they're right.", "quantities": [{"quantity": "the free-energy barrier at 25 °C, in kJ/mol, as the largest rise from the separate reactants, their complex or an intermediate", "methods_and_checks": ["Each cluster is a free molecule, whose name gives the bond that breaks after a dash, or as atoms 1 and 2 of its SMILES, and one step's rate isn't a film's etch rate. The functionals' values are def2-TZVPD single points by PySCF 2.15.1, in SMD water unless another continuum is named, on B3LYP-D4's structures, which a learned potential proposed, and with B3LYP-D4's vibrations. Any CCSD(T) is Psi4 1.11's DLPNO, with MP2's correction to the basis limit and ωB97M-V's solvation. The separate reactants are the cluster alone, and the etchant with its waters, each at 1 mol/L but for water, which is pure. Every method's barrier is along the path whose top is the lowest found by ωB97M-V, though it may start from a minimum beside that path, and every method's highest free energy is on that same path, which needn't be the lowest by the other methods. These calculations missed their check against measurements. ωB97M-V's barriers are 13 kJ/mol (17%) off on average for molecules in water, and order 49 of 53 clearly different pairs rightly, but its differences are about as far off as the measured ones are large. Against films' etch rates it's 27 kJ/mol (30%) off for Si, Ge and their compounds, and 44 (54%) too low for metals' oxides. It orders only 24 of 35 clear pairs of films rightly, and wrongly makes nitride faster than silica in dilute HF, and Ge slower than Si in H₂O₂.", {"for": ["OH⁻", "H₃O⁺ (hydrolysis)"], "about": "Water's own path also runs in such a bath, so a barrier above water's doesn't mean that this etchant slows the step."}, {"for": ["H₃O⁺ (hydrolysis)"], "about": "H₃O⁺ has to stay beside the bond, and one of its own few waters attacks, so its barrier is probably higher than in a bath. "}], "members": [{"member": "water", "note": "Direct.", "ωB97M-V": 191.4, "PBE0-D3(BJ)": 182.5, "r²SCAN-D4": 172.3, "LC-ωPBE-D3(BJ)": 201.8, "CCSD(T)": 202.6, "ωB97M-V in C-PCM": 197.4}, {"member": "OH⁻", "note": "Associative.", "ωB97M-V": 95.8, "PBE0-D3(BJ)": 101.6, "r²SCAN-D4": 97.5, "LC-ωPBE-D3(BJ)": 109.7, "CCSD(T)": 97.3, "ωB97M-V in C-PCM": 86.4}, {"member": "H₃O⁺ (hydrolysis)", "note": "Dissociative.", "ωB97M-V": 150.6, "PBE0-D3(BJ)": 141.2, "r²SCAN-D4": 135.8, "LC-ωPBE-D3(BJ)": 150.8, "CCSD(T)": 155.7, "ωB97M-V in C-PCM": 145.1}, {"member": "HF", "note": "Dissociative.", "ωB97M-V": 160.3, "PBE0-D3(BJ)": 153.3, "r²SCAN-D4": 139.8, "LC-ωPBE-D3(BJ)": 160.7, "CCSD(T)": 170.5, "ωB97M-V in C-PCM": 164.3}, {"member": "F⁻", "note": "Associative.", "ωB97M-V": 117.2, "PBE0-D3(BJ)": 120.5, "r²SCAN-D4": 116.4, "LC-ωPBE-D3(BJ)": 135.9, "CCSD(T)": 115.1, "ωB97M-V in C-PCM": 116.3}, {"member": "HF₂⁻", "note": "Associative.", "ωB97M-V": 157.5, "PBE0-D3(BJ)": 154.4, "r²SCAN-D4": 145.8, "LC-ωPBE-D3(BJ)": 175.8, "CCSD(T)": 157.5, "ωB97M-V in C-PCM": 149.6}], "agreement": {"margin": 4.0, "all methods": {"on_each_member's_sign": {"agree": 6, "disagree": 0}, "on_each_pair's_order": {"agree": 12, "disagree": 1, "too_close_to_tell": 2}}, "PBE0-D3(BJ) against ωB97M-V": {"on_each_member's_sign": {"agree": 6, "disagree": 0}, "on_each_pair's_order": {"agree": 14, "disagree": 0, "too_close_to_tell": 1}, "mean_difference": -3.22, "mean_absolute_difference_as_percent_of_the_mean_size": 4.3, "mean_absolute_difference_in_changes_between_members_as_percent_of_their_mean_size": 19.0}, "r²SCAN-D4 against ωB97M-V": {"on_each_member's_sign": {"agree": 6, "disagree": 0}, "on_each_pair's_order": {"agree": 13, "disagree": 0, "too_close_to_tell": 2}, "mean_difference": -10.9, "mean_absolute_difference_as_percent_of_the_mean_size": 7.9, "mean_absolute_difference_in_changes_between_members_as_percent_of_their_mean_size": 27.5}, "LC-ωPBE-D3(BJ) against ωB97M-V": {"on_each_member's_sign": {"agree": 6, "disagree": 0}, "on_each_pair's_order": {"agree": 14, "disagree": 0, "too_close_to_tell": 1}, "mean_difference": 10.3, "mean_absolute_difference_as_percent_of_the_mean_size": 7.1, "mean_absolute_difference_in_changes_between_members_as_percent_of_their_mean_size": 24.4}, "CCSD(T) against ωB97M-V": {"on_each_member's_sign": {"agree": 6, "disagree": 0}, "on_each_pair's_order": {"agree": 13, "disagree": 0, "too_close_to_tell": 2}, "mean_difference": 4.32, "mean_absolute_difference_as_percent_of_the_mean_size": 3.4, "mean_absolute_difference_in_changes_between_members_as_percent_of_their_mean_size": 16.4}, "ωB97M-V in C-PCM against ωB97M-V": {"on_each_member's_sign": {"agree": 6, "disagree": 0}, "on_each_pair's_order": {"agree": 14, "disagree": 0, "too_close_to_tell": 1}, "mean_difference": -2.28, "mean_absolute_difference_as_percent_of_the_mean_size": 3.9, "mean_absolute_difference_in_changes_between_members_as_percent_of_their_mean_size": 19.1}}}, {"quantity": "the path's highest free energy above the separate reactants at 25 °C, in kJ/mol", "methods_and_checks": ["Each cluster is a free molecule, whose name gives the bond that breaks after a dash, or as atoms 1 and 2 of its SMILES, and one step's rate isn't a film's etch rate. The functionals' values are def2-TZVPD single points by PySCF 2.15.1, in SMD water unless another continuum is named, on B3LYP-D4's structures, which a learned potential proposed, and with B3LYP-D4's vibrations. Any CCSD(T) is Psi4 1.11's DLPNO, with MP2's correction to the basis limit and ωB97M-V's solvation. The separate reactants are the cluster alone, and the etchant with its waters, each at 1 mol/L but for water, which is pure. Every method's barrier is along the path whose top is the lowest found by ωB97M-V, though it may start from a minimum beside that path, and every method's highest free energy is on that same path, which needn't be the lowest by the other methods. These calculations missed their check against measurements. ωB97M-V's barriers are 13 kJ/mol (17%) off on average for molecules in water, and order 49 of 53 clearly different pairs rightly, but its differences are about as far off as the measured ones are large. Against films' etch rates it's 27 kJ/mol (30%) off for Si, Ge and their compounds, and 44 (54%) too low for metals' oxides. It orders only 24 of 35 clear pairs of films rightly, and wrongly makes nitride faster than silica in dilute HF, and Ge slower than Si in H₂O₂.", {"for": ["OH⁻", "H₃O⁺ (hydrolysis)"], "about": "Water's own path also runs in such a bath, so a barrier above water's doesn't mean that this etchant slows the step."}, {"for": ["H₃O⁺ (hydrolysis)"], "about": "H₃O⁺ has to stay beside the bond, and one of its own few waters attacks, so its barrier is probably higher than in a bath. "}], "members": [{"member": "water", "ωB97M-V": 191.4, "PBE0-D3(BJ)": 182.5, "r²SCAN-D4": 172.3, "LC-ωPBE-D3(BJ)": 201.8, "CCSD(T)": 202.6, "ωB97M-V in C-PCM": 197.4}, {"member": "OH⁻", "ωB97M-V": 78.6, "PBE0-D3(BJ)": 82.2, "r²SCAN-D4": 75.9, "LC-ωPBE-D3(BJ)": 96.0, "CCSD(T)": 79.1, "ωB97M-V in C-PCM": 65.5}, {"member": "H₃O⁺ (hydrolysis)", "ωB97M-V": 150.6, "PBE0-D3(BJ)": 141.2, "r²SCAN-D4": 135.8, "LC-ωPBE-D3(BJ)": 150.8, "CCSD(T)": 155.7, "ωB97M-V in C-PCM": 145.1}, {"member": "HF", "ωB97M-V": 160.3, "PBE0-D3(BJ)": 153.3, "r²SCAN-D4": 139.8, "LC-ωPBE-D3(BJ)": 160.7, "CCSD(T)": 170.5, "ωB97M-V in C-PCM": 164.3}, {"member": "F⁻", "ωB97M-V": 117.2, "PBE0-D3(BJ)": 117.3, "r²SCAN-D4": 107.4, "LC-ωPBE-D3(BJ)": 135.9, "CCSD(T)": 115.1, "ωB97M-V in C-PCM": 111.1}, {"member": "HF₂⁻", "ωB97M-V": 157.5, "PBE0-D3(BJ)": 154.4, "r²SCAN-D4": 145.8, "LC-ωPBE-D3(BJ)": 175.8, "CCSD(T)": 157.5, "ωB97M-V in C-PCM": 149.6}], "agreement": {"margin": 4.0, "all methods": {"on_each_member's_sign": {"agree": 6, "disagree": 0}, "on_each_pair's_order": {"agree": 12, "disagree": 1, "too_close_to_tell": 2}}, "PBE0-D3(BJ) against ωB97M-V": {"on_each_member's_sign": {"agree": 6, "disagree": 0}, "on_each_pair's_order": {"agree": 14, "disagree": 0, "too_close_to_tell": 1}, "mean_difference": -4.12, "mean_absolute_difference_as_percent_of_the_mean_size": 3.8, "mean_absolute_difference_in_changes_between_members_as_percent_of_their_mean_size": 13.7}, "r²SCAN-D4 against ωB97M-V": {"on_each_member's_sign": {"agree": 6, "disagree": 0}, "on_each_pair's_order": {"agree": 13, "disagree": 0, "too_close_to_tell": 2}, "mean_difference": -13.1, "mean_absolute_difference_as_percent_of_the_mean_size": 9.2, "mean_absolute_difference_in_changes_between_members_as_percent_of_their_mean_size": 17.1}, "LC-ωPBE-D3(BJ) against ωB97M-V": {"on_each_member's_sign": {"agree": 6, "disagree": 0}, "on_each_pair's_order": {"agree": 14, "disagree": 0, "too_close_to_tell": 1}, "mean_difference": 10.9, "mean_absolute_difference_as_percent_of_the_mean_size": 7.6, "mean_absolute_difference_in_changes_between_members_as_percent_of_their_mean_size": 21.9}, "CCSD(T) against ωB97M-V": {"on_each_member's_sign": {"agree": 6, "disagree": 0}, "on_each_pair's_order": {"agree": 13, "disagree": 0, "too_close_to_tell": 2}, "mean_difference": 4.15, "mean_absolute_difference_as_percent_of_the_mean_size": 3.4, "mean_absolute_difference_in_changes_between_members_as_percent_of_their_mean_size": 14.5}, "ωB97M-V in C-PCM against ωB97M-V": {"on_each_member's_sign": {"agree": 6, "disagree": 0}, "on_each_pair's_order": {"agree": 14, "disagree": 0, "too_close_to_tell": 1}, "mean_difference": -3.77, "mean_absolute_difference_as_percent_of_the_mean_size": 5.0, "mean_absolute_difference_in_changes_between_members_as_percent_of_their_mean_size": 18.8}}}, {"quantity": "the free energy of the whole reaction with the neutral reagent, between separate molecules with no explicit water at 25 °C, in kJ/mol", "methods_and_checks": ["Each cluster is a free molecule, whose name gives the bond that breaks after a dash, or as atoms 1 and 2 of its SMILES, and one step's rate isn't a film's etch rate. The functionals' values are def2-TZVPD single points by PySCF 2.15.1, in SMD water unless another continuum is named, on B3LYP-D4's structures, which a learned potential proposed, and with B3LYP-D4's vibrations. Any CCSD(T) is Psi4 1.11's DLPNO, with MP2's correction to the basis limit and ωB97M-V's solvation. The separate reactants are the cluster alone, and the etchant with its waters, each at 1 mol/L but for water, which is pure.", "Against eight measured equilibria, ωB97M-V's net reactions are 28 kJ/mol (109%) too favourable for the four in which HF replaces a borate's OH, and 6 (47%) off on average for the rest.", {"for": ["HF"], "about": "Against the NBS tables (Wagman et al., J. Phys. Chem. Ref. Data 11, Suppl. 2, 1982), ωB97M-V in SMD hydrates a lone HF 14 kJ/mol (43%) too weakly, and a water 4 kJ/mol (16%) too strongly, which by itself makes the side with HF too high."}], "members": [{"member": "water", "ωB97M-V": -95.7, "PBE0-D3(BJ)": -90.2, "r²SCAN-D4": -100.4, "LC-ωPBE-D3(BJ)": -89.5, "CCSD(T)": -96.1, "ωB97M-V in C-PCM": -101.7}, {"member": "HF", "ωB97M-V": -129.9, "PBE0-D3(BJ)": -123.0, "r²SCAN-D4": -136.6, "LC-ωPBE-D3(BJ)": -122.5, "CCSD(T)": -131.2, "ωB97M-V in C-PCM": -133.5}], "agreement": {"margin": 4.0, "all methods": {"on_each_member's_sign": {"agree": 2, "disagree": 0}, "on_each_pair's_order": {"agree": 1, "disagree": 0}}, "PBE0-D3(BJ) against ωB97M-V": {"on_each_member's_sign": {"agree": 2, "disagree": 0}, "on_each_pair's_order": {"agree": 1, "disagree": 0}, "mean_difference": 6.2, "mean_absolute_difference_as_percent_of_the_mean_size": 5.5, "mean_absolute_difference_in_changes_between_members_as_percent_of_their_mean_size": 4.1}, "r²SCAN-D4 against ωB97M-V": {"on_each_member's_sign": {"agree": 2, "disagree": 0}, "on_each_pair's_order": {"agree": 1, "disagree": 0}, "mean_difference": -5.7, "mean_absolute_difference_as_percent_of_the_mean_size": 5.1, "mean_absolute_difference_in_changes_between_members_as_percent_of_their_mean_size": 5.8}, "LC-ωPBE-D3(BJ) against ωB97M-V": {"on_each_member's_sign": {"agree": 2, "disagree": 0}, "on_each_pair's_order": {"agree": 1, "disagree": 0}, "mean_difference": 6.8, "mean_absolute_difference_as_percent_of_the_mean_size": 6.0, "mean_absolute_difference_in_changes_between_members_as_percent_of_their_mean_size": 3.5}, "CCSD(T) against ωB97M-V": {"on_each_member's_sign": {"agree": 2, "disagree": 0}, "on_each_pair's_order": {"agree": 1, "disagree": 0}, "mean_difference": -0.85, "mean_absolute_difference_as_percent_of_the_mean_size": 0.8, "mean_absolute_difference_in_changes_between_members_as_percent_of_their_mean_size": 2.6}, "ωB97M-V in C-PCM against ωB97M-V": {"on_each_member's_sign": {"agree": 2, "disagree": 0}, "on_each_pair's_order": {"agree": 1, "disagree": 0}, "mean_difference": -4.8, "mean_absolute_difference_as_percent_of_the_mean_size": 4.3, "mean_absolute_difference_in_changes_between_members_as_percent_of_their_mean_size": 7.0}}}]}